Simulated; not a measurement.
{"formula": "Ba2MgSi2O7", "space_group": "P-42_1m", "property": "point defect", "of": {"defect": "K on Ba's site"}, "method": {"name": "HSE06 supercell at one k-point, with the atoms held where r²SCAN left them after a search in PBEsol, and corrected for its size", "program": "VASP 6.6.1, with our DFT code for the band gap and the permittivities, and pydefect 0.10.1 for the correction", "known_error": "Only two deep acceptors' levels were checked, which were 0.06 and 0.13 eV deeper than measured; it binds localised holes less deeply than our study in r²SCAN, by up to 2 eV in the widest gaps."}, "notes": ["Charges from +1 to −1 were calculated, in a supercell of 48 atoms whose images lie 9.8 Å apart. There, at one mean-value k-point, away from Γ, VASP relaxed nine defect structures with PBEsol, and then, with r²SCAN, the best at each charge that the defect held. A relaxation stops, often at its first step in the second functional, once it is predicted to gain under 4 meV more in the first or 8 meV in the second, and that gain is counted. One that runs out of steps may have up to 50 meV left. The size correction (after Kumagai and Oba) uses a static permittivity of 7.4 to 8.0 by axis.", "Only the nearest neighbours are listed, so longer bonds may be left out.", "The remaining notes are on the crystal's structure and ground state.", "The gap in r²SCAN is typically 20 to 30% too narrow, by our tests."], "caution": "Some of these results are doubtful; see the notes after them.", "structure": {"cell": {"a": 8.214, "c": 5.424}, "sites": [["Ba", "4e", 0.1648, 0.6648, 0.4899], ["Mg", "2a", 0, 0, 0], ["Si", "4e", 0.3629, 0.8629, 0.0448], ["O", "2c", 0, 0.5, 0.8616], ["O", "4e", 0.3593, 0.8593, 0.7487], ["O", "8f", 0.0778, 0.1944, 0.8226]], "relaxed_in": "r²SCAN", "starting_structure": "a calculated one from the Materials Project"}, "values": {"host_band_gap_eV": 6.27, "stable_charges": [0, -1], "further_charges_may_be_stable": true, "transition_levels": [{"charges": "0/-1", "above_valence_band_eV": 0.63, "below_conduction_band_eV": 5.64}]}, "ground_state": {"method": "r²SCAN", "program": "our DFT code", "energy_above_hull_meV_per_atom": 0, "magnetic_order": "none"}, "notes_on_the_results": {"notes": ["VASP then ran HSE06 on two of the defect's structures and on the perfect cell, with the atoms held. Those are the states that were stable in r²SCAN or might become so, and the hybrid hasn't tested any other charge. The valence-band top is the perfect cell's highest level, moved by r²SCAN's step from its k-point to the true top, and the gap of 6.3 eV is HSE06's by our DFT code.", "As the Fermi level rises through the gap, the defect's charge goes from 0 to −1. (0/−1) lies 0.63 eV above the valence-band top and 5.64 eV below the conduction-band bottom. No positive state was found to be stable in the gap (but no starting structure put a second hole into the first one's distortion).", "Counting from the valence-band top, the study from r²SCAN's energies, in the same gap, has (0/−1) at 1.56 eV. That study's energy at a charge of 0 isn't plain r²SCAN's, whose self-interaction tends to spread a carrier. The trapped hole's energy is taken from its orbital, as calculated in the same structure without that carrier.", "At a charge of −1, it has 8 O at 2.70 to 3.05 Å, where Ba had 8 O at 2.66 to 2.93 Å. At a charge of 0, with one unpaired electron and 64% of the atoms' spin on one O, it has 8 O at 2.69 to 2.94 Å, where Ba had 8 O at 2.66 to 2.93 Å.", "With self-interaction taken out, the study in r²SCAN traps a hole 1.56 eV from the valence-band top, at a charge of 0. Methods can differ by half an eV or more on such a carrier, even on one structure.", "HSE06 often makes so wide a gap too narrow, by a few tenths of an eV or, in the widest, by over 2 eV, so levels may lie further from one edge or both than is given, and one just inside the true gap may be missed."]}, "run_times": {"this_property": ["Our DFT code, r²SCAN single point (24 atoms, 24 k-points): 11 s on 4 vCPUs (AMD EPYC).", "Our DFT code, HSE06 single point with band energies (24 atoms, 16 k-points, bands at 1 k-point): 58 s on 16 vCPUs (AMD EPYC).", "Our DFT code, r²SCAN single point with band energies (24 atoms, 54 k-points, bands at 4 k-points): 17 s on 4 vCPUs (AMD EPYC).", "Our DFT code, r²SCAN DFPT Γ-point phonons, permittivity and Born charges with their ground state (24 atoms, 24 k-points, further k-points of its own for the field's response): 50 s on 16 vCPUs (AMD EPYC).", "pydefect, finite-size charge corrections, 20 runs: 2 s each on 4 vCPUs (AMD EPYC), summing to 40 s.", "Its runs, timed or not, include those on the perfect crystal, and the semilocal search for the defect's structures."]}}